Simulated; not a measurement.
{"formula": "GdInO3", "space_group": "P6_3cm", "property": "lattice thermal conductivity", "of": {"temperature_K": 600}, "method": {"name": "the phonons' Boltzmann equation with three-phonon, four-phonon and isotope scattering but none by spins, and wave-like tunnelling between branches, on forces from r²SCAN", "program": "The DFT code, phono3py 4.13 and FourPhonon 1.3, with our own scripts for the force constants"}, "notes": ["The conductivity is a mean over directions, for the perfect lattice as it is at 0 K, whether or not that survives to this temperature.", "The force constants were fitted to the forces in 48 randomly displaced supercells, with Born charges found by perturbation theory with PBEsol, on the crystal as relaxed in that.", "The forces are those of the ferrimagnetic state that was calculated, at 0 K. Heat that the spins carry is left out, and so is their scattering of phonons. That scattering would lower the lattice's part, above all where the spins are disordered. In our test at 300 K, MnF₂, MnO and MnTe, and NiO and Fe₂O₃ with a U, came out at 0.7 to 1.4 times their measured conductivities, but Cr₂O₃ at 3.4 times.", "The strongest bonds set the cubic forces' share, which says little of a loosely held atom.", "The carriers' medians are weighted by the heat that each mode carries, and that of the free path needn't be the product of the other two. These medians follow whichever modes still carry the heat, so more scattering can raise them.", "Branches are counted from the lowest at each wavevector.", "The phonons' mesh has 147 wavevectors, and a listed mode's share of the heat is that of all its equivalent wavevectors together. The modes nearest Γ also stand for the longer waves that the mesh misses, so their shares, and those of the lowest frequencies, depend on the mesh.", "Tunnelling between branches is in the conductivity, and is left out of the shares of the heat and of the medians. Tunnelling isn't calculated again for any figure in grains, with one isotope or without four-phonon scattering.", "The grains' walls are taken to scatter every phonon.", "The heat capacity and the diffusivity too are the vibrations' alone.", "Wavevectors q are in the reciprocal axes of the conventional cell.", "The remaining notes are on the crystal's structure and ground state.", "The gap of an oxide of Zn, Cd, In or tetravalent Sn in r²SCAN is often half the real one.", "r²SCAN can choose the wrong magnetic order, or give one to a crystal that really has none."], "caution": "Some of these results are doubtful; see the notes after them.", "values": {"conductivity_W_per_m_K": 5.8, "conductivity_by_axis_W_per_m_K": {"a": 5.6, "b": 5.6, "c": 6.3}, "isotopically_pure_conductivity_W_per_m_K": 5.9, "conductivity_in_100_nm_grains_W_per_m_K": 3.7, "lattice_thermal_diffusivity_mm2_per_s": 2.1, "isochoric_heat_capacity_MJ_per_m3_K": 2.72, "heat_carriers": {"median_free_path_nm": 56, "median_speed_km_per_s": 2.8, "median_lifetime_ps": 15, "percent_of_heat_capacity_that_carries_half_the_heat": 0.53}, "frequency_below_which_heat_is_carried_cm-1": {"50%": 48, "90%": 120}, "percent_of_heat_by_frequency_cm-1": {"0 to 40": 36, "40 to 60": 26, "60 to 80": 16, "80 to 100": 7, "100 to 120": 4, "120 to 140": 4, "140 to 160": 2, "over 160": 4}, "percent_of_heat_by_branch": {"1": 28, "2": 25, "3": 12, "4": 6, "5": 10, "6": 1, "7 to 90": 17}, "modes_that_carry_the_most_heat": [{"branch": 3, "at": "q = (1/7, 0, 0)", "equivalent_wavevectors": 6, "frequency_cm-1": 47, "speed_km_per_s": 5.3, "lifetime_ps": 22, "percent_of_heat": 8.1}, {"branch": 2, "at": "q = (1/7, 0, 0)", "equivalent_wavevectors": 6, "frequency_cm-1": 26, "speed_km_per_s": 2.9, "lifetime_ps": 71, "percent_of_heat": 7.8}, {"branch": 1, "at": "q = (1/7, 0, 1/3)", "equivalent_wavevectors": 12, "frequency_cm-1": 36, "speed_km_per_s": 2.8, "lifetime_ps": 39, "percent_of_heat": 7.5}, {"branch": 5, "at": "q = (1/7, 0, 1/3)", "equivalent_wavevectors": 12, "frequency_cm-1": 71, "speed_km_per_s": 5.3, "lifetime_ps": 11, "percent_of_heat": 7.4}, {"branch": 1, "at": "q = (1/7, 0, 0)", "equivalent_wavevectors": 6, "frequency_cm-1": 24, "speed_km_per_s": 2.7, "lifetime_ps": 64, "percent_of_heat": 6.2}, {"branch": 2, "at": "q = (1/7, 0, 1/3)", "equivalent_wavevectors": 12, "frequency_cm-1": 36, "speed_km_per_s": 2.9, "lifetime_ps": 27, "percent_of_heat": 5.5}, {"branch": 1, "at": "q = (0, 0, 1/3)", "equivalent_wavevectors": 2, "frequency_cm-1": 27, "speed_km_per_s": 2.9, "lifetime_ps": 85, "percent_of_heat": 3.9}, {"branch": 2, "at": "q = (0, 0, 1/3)", "equivalent_wavevectors": 2, "frequency_cm-1": 27, "speed_km_per_s": 2.9, "lifetime_ps": 85, "percent_of_heat": 3.9}], "heat_capacity_weighted_anharmonic_linewidth_percent_of_frequency": 4.3, "cubic_forces_at_classical_thermal_displacements_percent_of_harmonic": 23, "four_phonon_percent_of_heat_carrying_phonons_scattering": 8, "tunnelling_percent_of_conductivity": 11}, "structure": {"cell": {"a": 6.358, "c": 12.344}, "sites": [["Gd", "2a", 0, 0, 0], ["Gd", "4b", "1/3", "2/3", 0.0364], ["In", "6c", 0.3336, 0, 0.2709], ["O", "2a", 0, 0, 0.3], ["O", "4b", "1/3", "2/3", 0.2453], ["O", "6c", 0.3065, 0, 0.1011], ["O", "6c", 0.3609, 0, 0.4392]], "relaxed_in": "r²SCAN", "starting_structure": "a measured one from the Crystallography Open Database"}, "ground_state": {"method": "r²SCAN", "program": "dft", "energy_above_hull_meV_per_atom": 0, "magnetic_order": "ferrimagnetic", "kind_of_order_is_decided_in_this_method": false}, "notes_on_the_results": {"notes": ["The conductivity would be 8% higher without four-phonon scattering, and unchanged in the relaxation-time approximation.", "Our own correction for the longest sound waves, which phono3py's mesh samples poorly, gives 19% of the conductivity.", "At 600 K its phonons are strongly damped. Heat then also shifts their frequencies, which is left out, and can change the value by a third or more.", "A separate calculation of its harmonic spectrum, by frozen waves, found no imaginary mode at its own wavevectors.", "The remaining notes are on the crystal's structure and ground state.", "Learned potentials relaxed some other structures of this formula and put them higher, and DFT didn't calculate them, so one may still be lower.", "The magnetic order is undecided, since the lowest states are too close to rank with confidence.", "The gap depends on the order: in r²SCAN and on the same k-points, another state, with opposed spins and no net moment, has a gap that is 0.11 eV wider."], "on_the_method": {"known_error": "In our test of r²SCAN near 300 K on 7 crystals with such strongly damped phonons, it was typically a factor of 1.4 from the measured value, and mostly too low. None of those was a metal or a magnet, or held hydrogen."}}, "run_times": {"this_property": ["Drawing of randomly displaced supercells: 2 s on 4 vCPUs (Intel Xeon).", "r²SCAN single point, 52 runs (spin-polarised): from 62 s (90 atoms, 2 k-points) to 15 min (90 atoms, 6 k-points) on 16 vCPUs, summing to 4.6 h.", "PBEsol single point, 2 runs (30 atoms, spin-polarised): 52 s (32 k-points) and 96 s (108 k-points) on 4 vCPUs (AMD EPYC).", "PBEsol relaxation (30 atoms, 32 k-points, spin-polarised, 7 steps): 2.6 min on 16 vCPUs (Intel Xeon).", "PBEsol single point with band energies, 2 runs (30 atoms, 108 k-points, spin-polarised): 56 s (bands at 40 k-points) and 76 s (bands at 18 k-points) on 16 vCPUs.", "PBEsol DFPT permittivity and Born charges with their ground state (30 atoms, 75 k-points, 144-point k-mesh for the field's response in a reduced basis, spin-polarised): 7.9 min on 16 vCPUs (AMD EPYC).", "phono3py and FourPhonon, phonon Boltzmann transport with three-phonon scattering and randomly sampled four-phonon processes, after a fit of force constants to given forces (30 atoms, 147 three-phonon q-points): 4.7 min on 16 vCPUs (AMD EPYC).", "Together these used 78 vCPU-hours."]}}